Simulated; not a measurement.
{"material": "amorphous SiO₂/largely crystalline HfO₂ with an oxide layer of 75% Y and 25% Ta", "family": "dipole layers between amorphous silica and largely crystalline hafnia", "design": {"dopant": "Y", "codopant": "Ta", "share": 25}, "added_cations_1e14_per_cm2": {"Ta": 1.81, "Y": 5.44}, "method": "Learned potentials made this structure. NEP89 quenched the two films, and PET-MAD relaxed them, and then, with every mass set to 25 u, melted the middle of the stack at 5000 K, held it at 3200 K for 4.5 ps, cooled it to 1400 K in 9 ps and then to 100 K, and relaxed it. r²SCAN at 500 eV (PAW, Γ point, dipole correction) then relaxed it for up to 12 steps, towards 0.12 eV/Å. Atoms tagged 0 stayed where the potentials put them, and those tagged 2 moved as one body. The undoped stacks' and crystalline oxides' values were calculated beforehand in the DFT code, with the same PAW files. A threshold shift is the vacuum step of a blank, which is the same stack with a layer of HfO₂, less this stack's.", "check_against_measurements": "This method missed its check: for six elements, differences between mean shifts were 0.32 V off, where 0.25 was allowed and predicting no change gives 0.44. That supports a large change's direction, and not its size. The other quantities are unchecked. Measured with Y alone, in other stacks: −0.14 V for 0.1 nm of its oxide, and −0.22 V for 0.7 nm (Zheng et al., IEEE Transactions on Electron Devices, 2022).", "limits": "There is no silicon channel, gate metal or fixed charge, and the layer was put at the interface by hand. The potentials have no explicit long-range electrostatics. PET-MAD's energies favour large dipoles more than r²SCAN's do, so it probably exaggerates differences between layers. The slab's free faces can set its gap. The melt's height is fixed by an assumed volume for each oxide, which the added thickness mostly repeats.", "note": "This is one small glass. Its step scatters from glass to glass by 0.6 to 1.2 V, depending on the layer, so only the mean of many is a prediction. A state's shares are as the DFT code divides it among the atoms, and another division would give other shares.", "zero_of_the_shifts": "The blank only adds HfO₂ to HfO₂, which should shift nothing, yet its vacuum step lies 0.26 ± 0.05 V from that of the stack with no layer, for an unknown cause. So the zero of these shifts is unsure by about that much, and those from the blank were mostly more negative than the measured ones. This layer's mean shift is negative from the blank and positive from the stack with no layer, so the calculation doesn't show which way it moves a threshold.", "threshold_shift_of_all_cells_V": {"mean": -0.205, "standard_error": 0.072, "cells": 128, "mean_from_the_stack_with_no_layer": 0.06}, "r2SCAN": {"vacuum_step_hafnia_less_silica_eV": -1.837, "slab_gap_eV": 3.788, "highest_filled_state_shares": {"Si": 0.01, "O": 0.94, "Hf": 0.01, "Y": 0.03, "Ta": 0.0}, "lowest_empty_state_shares": {"Si": 0.0, "O": 0.35, "Hf": 0.14, "Y": 0.01, "Ta": 0.5}, "threshold_shift_V": 0.232, "largest_force_left_eV_per_angstrom": 0.114, "dopants": {"Ta": {"effective_coordination_number": 5.31, "oxygen_bond_angstrom": 1.94, "share_of_its_oxygens_on_Si": 0.09, "share_of_its_oxygens_on_Hf": 0.73}, "Y": {"effective_coordination_number": 5.06, "oxygen_bond_angstrom": 2.245, "share_of_its_oxygens_on_Si": 0.57, "share_of_its_oxygens_on_Hf": 0.39}}, "Si_O_Si_bridges": 41, "oxygens_on_one_Si": 14, "O_O_bonds": 0}, "structure_from_the_learned_potentials": {"cell_angstrom": [10.5, 10.5, 30.0], "elements": "Si Si O O Si O O Si O Si Si Si O O O O Si Si O O O O Si O O O O O Si O Si O O O O O Si O Si O Si O O O O O O O O O Si O Si Si Si Si O Si O O O O O Si Si O O O O O O Si O Hf O Hf O O O O O O O O O Hf O Hf Hf O O O O O O Hf Hf O Hf Hf O O O O O O Hf Hf O Hf Hf Hf O O Hf O Hf O O Hf O Hf O O Hf Hf O Hf O O O O O O Hf O O O O Hf O Hf O O Y O O O Y O Y O Y O Ta O O Y O O O O O Ta O Y", "tags": "0110000100011010001011010101101001010110101110000001011100011110110101012221211111212112122112121111211222211121222122222222121122211122112211111111111111111111111111", "positions_angstrom": [[4.136, 7.156, 6.645], [8.755, 7.983, 14.303], [7.111, 1.599, 12.232], [8.192, 3.64, 8.964], [0.783, 10.255, 6.297], [3.46, 0.611, 9.329], [5.888, 6.121, 8.864], [3.785, 8.083, 12.035], [10.328, 5.417, 8.242], [1.398, 2.364, 6.791], [1.23, 7.497, 6.216], [5.702, 7.76, 14.56], [10.441, 6.315, 12.147], [1.045, 3.868, 6.367], [2.609, 2.993, 10.424], [9.166, 0.664, 9.162], [3.33, 0.616, 7.722], [4.938, 7.411, 9.261], [2.566, 7.068, 12.396], [4.761, 0.127, 7.183], [1.9, 9.636, 15.054], [6.085, 6.172, 14.464], [5.347, 4.935, 7.842], [3.079, 9.444, 11.499], [4.253, 4.158, 8.751], [8.887, 6.413, 14.673], [7.31, 9.97, 7.398], [1.493, 6.312, 9.99], [9.217, 7.17, 11.551], [4.71, 5.647, 6.526], [9.75, 2.264, 9.199], [0.608, 2.029, 8.172], [0.932, 1.259, 5.662], [1.916, 1.163, 11.674], [3.703, 7.352, 8.204], [3.622, 5.238, 11.108], [5.804, 9.42, 7.467], [5.391, 3.349, 10.934], [5.052, 2.361, 14.895], [8.168, 1.87, 7.017], [1.256, 2.83, 11.514], [9.794, 10.191, 6.894], [9.707, 8.685, 15.456], [7.219, 8.546, 14.738], [1.459, 4.448, 12.043], [0.265, 6.257, 5.773], [1.03, 7.616, 7.846], [5.348, 8.243, 6.398], [2.071, 10.156, 7.316], [5.714, 8.797, 8.97], [7.937, 3.423, 7.39], [10.407, 2.75, 10.559], [8.584, 0.428, 7.641], [3.225, 0.458, 10.926], [3.935, 3.896, 10.293], [2.07, 5.846, 11.419], [6.418, 3.913, 7.213], [10.377, 4.962, 6.68], [2.784, 7.264, 5.788], [4.657, 7.488, 10.819], [7.78, 6.454, 11.525], [0.441, 2.593, 13.019], [7.169, 5.481, 18.836], [0.256, 6.779, 9.011], [5.633, 2.099, 12.016], [9.043, 8.369, 12.741], [2.973, 2.084, 7.092], [9.664, 7.531, 9.967], [0.846, 8.879, 5.446], [9.803, 5.256, 18.786], [8.918, 4.305, 6.435], [0.342, 9.873, 15.575], [3.42, 0.304, 24.49], [10.04, 7.302, 23.026], [5.906, 2.053, 22.726], [8.629, 5.583, 20.364], [5.904, 5.552, 22.733], [1.562, 1.851, 19.227], [8.269, 3.992, 13.229], [6.616, 9.089, 19.109], [4.074, 9.446, 18.716], [1.966, 4.394, 17.879], [0.655, 9.05, 22.734], [6.468, 3.763, 17.191], [0.653, 5.553, 22.74], [7.828, 2.246, 16.921], [4.605, 5.511, 18.87], [2.127, 2.053, 24.118], [3.074, 8.851, 20.393], [8.669, 3.801, 24.495], [8.63, 2.058, 22.531], [1.494, 9.882, 20.08], [7.015, 0.337, 20.717], [3.383, 2.059, 22.534], [9.023, 9.485, 18.608], [10.04, 3.802, 23.023], [3.144, 2.219, 20.429], [4.487, 2.028, 18.927], [0.479, 3.718, 19.141], [8.332, 2.032, 20.468], [5.905, 9.051, 22.731], [7.026, 7.4, 17.228], [9.812, 3.713, 20.9], [3.381, 9.05, 22.538], [3.418, 3.802, 24.493], [8.627, 5.551, 22.538], [2.126, 5.551, 24.123], [0.212, 0.295, 18.954], [7.253, 7.204, 20.588], [8.333, 8.967, 20.482], [2.126, 9.051, 24.121], [7.546, 9.37, 17.125], [8.669, 0.305, 24.485], [8.667, 7.302, 24.496], [7.375, 9.05, 24.119], [9.673, 7.374, 20.893], [10.043, 0.302, 23.018], [6.228, 3.801, 24.544], [3.378, 5.551, 22.536], [7.377, 2.053, 24.115], [3.418, 7.301, 24.491], [4.793, 0.303, 23.02], [6.23, 0.304, 24.544], [0.978, 3.8, 24.55], [3.257, 5.616, 20.404], [7.375, 5.551, 24.121], [4.3, 0.338, 20.84], [5.884, 3.815, 19.128], [0.98, 0.303, 24.544], [0.977, 7.304, 24.554], [6.227, 7.303, 24.547], [8.911, 3.517, 15.893], [8.411, 0.462, 16.3], [2.149, 7.14, 19.996], [4.789, 3.802, 23.019], [8.629, 9.048, 22.536], [4.532, 3.763, 20.855], [9.628, 0.334, 20.831], [0.655, 2.054, 22.731], [4.79, 7.3, 23.02], [6.956, 1.887, 18.874], [5.985, 7.086, 19.06], [1.596, 5.094, 15.011], [10.346, 0.516, 14.528], [6.619, 5.057, 12.517], [5.085, 2.942, 13.341], [4.081, 1.05, 14.959], [7.282, 3.782, 20.601], [3.74, 9.905, 16.455], [4.564, 0.962, 11.663], [1.877, 1.107, 13.973], [2.006, 4.0, 20.517], [8.595, 1.928, 13.804], [4.29, 3.578, 15.697], [2.451, 3.955, 16.135], [5.897, 0.11, 17.305], [1.707, 2.352, 15.792], [7.588, 5.45, 16.294], [4.825, 8.259, 15.802], [4.871, 8.247, 13.227], [9.51, 2.158, 18.692], [0.69, 10.225, 17.121], [4.605, 7.309, 20.826], [5.617, 0.346, 19.293], [6.615, 2.058, 15.194], [10.304, 4.831, 13.701]]}, "structure_after_r2SCAN": {"cell_angstrom": [10.5, 10.5, 30.0], "elements": "Si Si O O Si O O Si O Si Si Si O O O O Si Si O O O O Si O O O O O Si O Si O O O O O Si O Si O Si O O O O O O O O O Si O Si Si Si Si O Si O O O O O Si Si O O O O O O Si O Hf O Hf O O O O O O O O O Hf O Hf Hf O O O O O O Hf Hf O Hf Hf O O O O O O Hf Hf O Hf Hf Hf O O Hf O Hf O O Hf O Hf O O Hf Hf O Hf O O O O O O Hf O O O O Hf O Hf O O Y O O O Y O Y O Y O Ta O O Y O O O O O Ta O Y", "tags": "0110000100011010001011010101101001010110101110000001011100011110110101012221211111212112122112121111211222211121222122222222121122211122112211111111111111111111111111", "positions_angstrom": [[4.136, 7.156, 6.645], [8.578, 7.747, 14.183], [6.903, 1.472, 12.226], [8.192, 3.64, 8.964], [0.783, 10.255, 6.297], [3.46, 0.611, 9.329], [5.888, 6.121, 8.864], [3.634, 8.084, 11.965], [10.328, 5.417, 8.242], [1.398, 2.364, 6.791], [1.23, 7.497, 6.216], [5.509, 7.698, 14.351], [10.326, 6.198, 12.072], [1.045, 3.868, 6.367], [2.521, 2.971, 10.361], [9.166, 0.664, 9.162], [3.33, 0.616, 7.722], [4.938, 7.411, 9.261], [2.499, 7.004, 12.387], [4.761, 0.127, 7.183], [1.676, 9.503, 14.855], [5.718, 6.162, 13.998], [5.347, 4.935, 7.842], [2.846, 9.349, 11.319], [4.253, 4.158, 8.751], [8.627, 6.185, 14.601], [7.31, 9.97, 7.398], [1.48, 6.281, 9.991], [9.109, 7.037, 11.443], [4.71, 5.647, 6.526], [9.724, 2.276, 9.166], [0.608, 2.029, 8.172], [0.932, 1.259, 5.662], [1.794, 1.139, 11.618], [3.703, 7.352, 8.204], [3.607, 5.177, 11.1], [5.804, 9.42, 7.467], [5.276, 3.188, 10.877], [4.731, 2.301, 14.808], [8.168, 1.87, 7.017], [1.19, 2.806, 11.463], [9.794, 10.191, 6.894], [9.601, 8.43, 15.25], [7.064, 8.379, 14.598], [1.449, 4.39, 12.059], [0.265, 6.257, 5.773], [1.03, 7.616, 7.846], [5.348, 8.243, 6.398], [2.071, 10.156, 7.316], [5.714, 8.797, 8.97], [7.937, 3.423, 7.39], [10.348, 2.803, 10.516], [8.584, 0.428, 7.641], [3.085, 0.389, 10.884], [3.867, 3.837, 10.258], [2.058, 5.774, 11.405], [6.418, 3.913, 7.213], [10.377, 4.962, 6.68], [2.784, 7.264, 5.788], [4.607, 7.482, 10.823], [7.707, 6.276, 11.34], [0.313, 2.55, 12.946], [6.579, 5.274, 18.734], [0.256, 6.779, 9.011], [5.435, 1.979, 12.003], [8.857, 8.188, 12.642], [2.973, 2.084, 7.092], [9.632, 7.513, 9.925], [0.846, 8.879, 5.446], [9.143, 4.973, 18.37], [8.918, 4.305, 6.435], [0.122, 9.677, 15.396], [2.842, 0.078, 24.182], [9.461, 7.075, 22.719], [5.328, 1.826, 22.419], [8.061, 5.399, 20.12], [5.325, 5.325, 22.426], [1.025, 1.752, 18.786], [8.161, 3.836, 13.118], [6.08, 8.892, 18.799], [3.575, 9.212, 18.437], [1.573, 4.44, 17.923], [0.076, 8.824, 22.426], [6.291, 3.623, 17.037], [0.074, 5.326, 22.432], [7.456, 1.973, 16.756], [4.079, 5.305, 18.506], [1.548, 1.826, 23.811], [2.536, 8.638, 20.101], [8.09, 3.574, 24.187], [8.051, 1.831, 22.223], [1.164, 10.007, 19.929], [6.515, 0.09, 20.457], [2.804, 1.833, 22.227], [8.542, 9.314, 18.34], [9.461, 3.576, 22.716], [2.561, 1.938, 20.113], [3.926, 1.79, 18.622], [-0.034, 3.506, 18.899], [7.788, 1.8, 20.198], [5.326, 8.825, 22.424], [6.871, 7.133, 17.166], [9.253, 3.545, 20.582], [2.802, 8.824, 22.23], [2.839, 3.575, 24.185], [8.048, 5.324, 22.23], [1.547, 5.324, 23.816], [-0.271, 0.099, 18.702], [6.692, 7.044, 20.352], [7.797, 8.773, 20.155], [1.547, 8.824, 23.814], [6.973, 9.134, 16.778], [8.09, 0.078, 24.177], [8.088, 7.075, 24.189], [6.796, 8.824, 23.812], [9.137, 7.128, 20.569], [9.464, 0.076, 22.71], [5.649, 3.574, 24.237], [2.799, 5.324, 22.229], [6.798, 1.826, 23.807], [2.839, 7.074, 24.184], [4.214, 0.076, 22.712], [5.651, 0.077, 24.237], [0.399, 3.574, 24.243], [2.638, 5.354, 19.978], [6.796, 5.324, 23.814], [3.823, 0.121, 20.566], [5.368, 3.59, 18.858], [0.401, 0.076, 24.237], [0.398, 7.077, 24.246], [5.648, 7.076, 24.239], [8.699, 3.152, 15.803], [7.999, 0.182, 16.069], [1.567, 6.972, 19.704], [4.21, 3.575, 22.712], [8.05, 8.822, 22.229], [3.934, 3.538, 20.515], [9.122, 0.104, 20.561], [0.076, 1.827, 22.424], [4.211, 7.073, 22.713], [6.406, 1.676, 18.655], [5.454, 6.896, 18.79], [1.345, 5.085, 15.038], [10.117, 0.392, 14.445], [6.515, 4.929, 12.366], [4.796, 2.866, 13.259], [3.732, 1.009, 14.875], [6.717, 3.523, 20.369], [3.441, 9.729, 16.223], [4.396, 0.804, 11.712], [1.617, 1.09, 13.933], [1.404, 3.722, 20.357], [8.397, 1.801, 13.748], [3.992, 3.5, 15.663], [2.183, 3.962, 16.165], [5.436, 0.013, 17.063], [1.393, 2.401, 15.772], [7.776, 5.205, 16.564], [4.883, 8.202, 15.774], [4.588, 8.473, 13.226], [8.994, 1.893, 18.467], [0.425, 9.973, 16.964], [4.027, 7.061, 20.495], [5.117, 0.139, 19.039], [6.275, 1.914, 15.06], [10.15, 4.701, 13.577]]}, "run_times": ["melt and quench of 2 cells with the learned potential PET-MAD, 64 runs (166 atoms): 3,038 to 5,411 s each on 4 vCPUs (AMD EPYC).", "r²SCAN relaxation, 128 runs (166 atoms): 117 to 782 s each on 16 vCPUs (AMD EPYC, Intel Xeon).", "HSE06 single point, 4 runs (166 atoms): 373 to 841 s each on 16 vCPUs (AMD EPYC, Intel Xeon)."]}